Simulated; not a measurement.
{"formula": "KIF6", "space_group": "R-3", "property": "band gap", "method": {"name": "HSE06, without phonons or spin–orbit coupling, but for the values that name the coupling", "program": "dft"}, "notes": ["HSE06's band edges were sought on its k-mesh, at points where the ground state's bands lie at or near their edges, and where its own levels pointed to a narrower gap. So a place that symmetry doesn't fix is usually taken from those bands, and is only rough.", "The change that spin–orbit coupling makes to the gap is from HSE06 made self-consistent with it.", "Coordinates of k are in the reciprocal axes of the conventional cell."], "structure": {"cell": {"a": 7.551, "c": 7.584}, "sites": [["K", "3a", 0, 0, 0], ["I", "3b", 0, 0, 0.5], ["F", "18f", 0.0602, 0.2336, 0.6602]], "relaxed_in": "r²SCAN", "starting_structure": "a calculated one from the Open Quantum Materials Database"}, "values": {"band_gap_eV": 5.1, "gap_type": "indirect", "valence_top_at": "near k = (0, 0, 0.84)", "conduction_bottom_at": "zone-boundary point k = (0.5, 0, 0.5)", "least_direct_gap_eV": 5.19, "least_direct_gap_at": "near k = (0.27, 0.06, 0.71)", "band_gap_with_spin_orbit_eV": 4.71, "gap_type_with_spin_orbit": "indirect, but nearly direct", "least_direct_gap_with_spin_orbit_eV": 4.73}, "ground_state": {"method": "r²SCAN", "program": "dft", "energy_above_hull_meV_per_atom": 29, "band_gap_eV": 4.22, "band_gap_with_spin_orbit_eV": 3.85, "magnetic_order": "none"}, "notes_on_the_results": {"notes": ["The remaining notes are on the crystal's structure and ground state.", "Another structure of this formula, one built by analogy with a form of KAuF₆, in space group P1, lies 25 meV per atom below the crystal."], "on_the_method": {"known_error": "In our tests on ten ionic halides to which it gave 4 to 6 eV, HSE06 was 1.1 to 2.6 eV narrower than the measured band gap."}}, "run_times": {"this_property": ["HSE06 single point with band energies, 2 runs (8 atoms, 54 k-points): 11 s (bands at 4 k-points) and 11 s (bands at 3 k-points) on 16 vCPUs (Intel Xeon).", "HSE06+SOC single point with band energies (8 atoms, 54 k-points, bands at 3 k-points): 85 s on 16 vCPUs (Intel Xeon).", "Together these used 29 vCPU-minutes."]}}